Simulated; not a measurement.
{"material": "amorphous Sb₂₃Ge₂₁Te₅₆", "nominal_atomic_percent": {"Ge": 21.0, "Sb": 23.0, "Te": 56.0}, "how_its_cells_were_made": "A learned potential (a NEP) cooled 6 melts of about 100 atoms (starting temperature 1200 K) at 0.7 to 6.3 K/ps, under 0.3 GPa, and another, PET-MAD, annealed them. VASP, in r²SCAN+rVV10 without spin, then relaxed each glass's atoms and volume at 0 K. The melts were cooled under a load, which was chosen to bring six trial glasses near their measured densities. So fast a quench leaves more disorder than a real glass has, and the composition may really crystallise or unmix.", "cell": "Number 3 of 6. One cell's values scatter about the glass's.", "atoms_in_the_cell": {"Ge": 20, "Sb": 22, "Te": 54}, "structure": {"method": "A learned potential's quench, last relaxed in r²SCAN+rVV10 by our DFT code.", "cubic_cell_side_angstrom": 14.751, "positions_angstrom": {"Ge": [[5.5, 8.23, 8.32], [9.34, 0.8, 9.61], [9.5, 11.78, 8.1], [10.12, 3.14, 6.7], [12.77, 12.78, 7.81], [9.61, 14.36, 5.65], [9.69, 2.84, 12.97], [8.86, 8.97, 6.14], [12.55, 8.62, 6.67], [9.17, 14.22, 2.05], [12.71, 13.92, 2.34], [3.98, 0.08, 2.83], [9.37, 9.95, 3.79], [0.62, 11.21, 5.96], [14.24, 14.29, 13.65], [6.04, 11.73, 2.22], [1.33, 5.71, 11.18], [10.59, 13.78, 13.28], [3.12, 12.59, 14.68], [3.12, 6.29, 2.2]], "Sb": [[3.37, 9.45, 11.7], [5.19, 13.74, 9.95], [5.89, 7.21, 5.17], [9.31, 5.44, 3.64], [2.16, 3.03, 4.58], [8.85, 10.36, 13.66], [3.78, 6.44, 12.21], [0.01, 10.67, 13.34], [8.0, 7.38, 10.84], [6.28, 2.47, 7.57], [12.21, 4.71, 5.66], [1.55, 0.62, 12.22], [7.27, 2.75, 1.32], [13.55, 6.45, 13.7], [1.75, 2.28, 0.62], [6.39, 4.16, 13.64], [1.9, 6.83, 6.36], [3.31, 10.78, 6.08], [10.61, 6.8, 13.83], [13.79, 3.23, 9.41], [2.08, 0.75, 7.92], [0.6, 9.0, 2.11]], "Te": [[8.16, 6.42, 6.66], [12.93, 12.46, 12.12], [4.13, 1.25, 5.67], [3.02, 8.56, 4.29], [12.62, 1.05, 0.33], [11.2, 0.82, 7.54], [11.31, 1.29, 11.47], [2.75, 8.72, 8.33], [3.72, 3.62, 2.16], [7.17, 13.65, 3.63], [5.68, 5.91, 9.9], [4.03, 1.57, 9.97], [13.82, 10.46, 3.98], [6.93, 9.34, 2.62], [2.94, 12.87, 8.41], [7.27, 2.17, 11.86], [10.8, 0.94, 3.54], [14.57, 0.45, 9.92], [14.03, 2.67, 6.25], [3.71, 3.59, 13.12], [8.0, 2.55, 5.22], [14.29, 7.69, 11.19], [0.48, 6.15, 3.15], [9.78, 4.05, 1.09], [5.78, 10.03, 10.35], [2.45, 12.67, 11.97], [10.72, 12.22, 1.31], [3.54, 12.14, 3.07], [13.04, 9.15, 0.38], [6.87, 14.46, 7.68], [1.24, 0.72, 3.05], [12.54, 6.18, 8.01], [7.23, 7.95, 13.46], [11.06, 12.03, 5.77], [14.67, 13.73, 6.09], [7.15, 10.76, 7.06], [8.82, 3.44, 8.98], [10.89, 9.1, 12.13], [14.48, 3.88, 12.31], [4.19, 5.17, 6.25], [0.3, 12.58, 0.78], [3.89, 9.49, 14.52], [5.87, 11.85, 14.32], [14.2, 10.3, 8.16], [14.01, 4.1, 1.69], [3.99, 0.43, 0.03], [1.58, 4.44, 8.87], [6.68, 5.86, 2.71], [10.41, 9.18, 8.31], [10.1, 5.28, 11.52], [2.06, 7.09, 14.59], [8.73, 12.41, 11.69], [10.75, 7.78, 2.96], [8.18, 0.45, 14.59]]}}, "density": {"method": "The volume that VASP's r²SCAN+rVV10 gave after the learned potential's quench.", "known_error": "It was about 4% under the measured density in 32 chalcogenide glasses and films.", "g_per_cm3": 5.7}, "thermal_conductivity": {"method": "Calculated by the harmonic theory of Allen and Feldman, in r²SCAN+rVV10 without spin, by our plane-wave PAW DFT code. That relaxed the cell's atoms again at its volume, to 0.003 eV/Å, and found its force constants by perturbation theory, at 300 eV and Γ. They were interpolated to 4×4×4 wavevectors. The long-ranged forces of the Born charges are left out in this cell, where the filled and empty levels at that k-point, which may be a defect's, lie within 0.5 eV, and the levels there are smeared by 0.05 eV. A mode's diffusivity sums its couplings to the others by the heat flux, and we gave that sum's delta function a Gaussian's standard deviation of 0.29 meV, which is four spacings of the lower half of the modes. The modes have Bose–Einstein statistics, and the structure is frozen at every temperature. Anharmonicity, the long free paths of sound waves, any electrons' heat and a film's interfaces are left out.", "known_error": "It usually reads low, and it failed its check on changes. For about 35 chalcogenide glasses and films at room temperature, it gave a median of about 0.75 of the measured value, and 0.6 to 1.15 for eight in ten. Most bulk selenides read about 0.7, as did Ge₂Sb₂Te₅, the best-measured film, while one laboratory's films and two Te-rich glasses mostly read high. It followed the changes among bulk Ge–Ga–Se glasses, but among like tellurides it did worse than assuming none. Other temperatures are unchecked, and many such glasses soften or crystallise below 600 K.", "cautions": ["Some of these results are doubtful; see the notes after them."], "at_300_k_w_per_m_k": 0.159, "along_x_y_and_z_at_300_k_w_per_m_k": [0.153, 0.172, 0.151], "by_temperature_w_per_m_k": {"100 K": 0.149, "150 K": 0.155, "200 K": 0.157, "250 K": 0.158, "300 K": 0.159, "400 K": 0.16, "500 K": 0.16, "600 K": 0.16}, "notes_on_the_results": {"cautions": ["In this cell, some interpolated modes away from Γ are imaginary, and are left out."]}}, "notes_on_the_results": {"remarks": ["5 of the 6 melts showed Bragg peaks at first, and ended amorphous only when cooled again, faster."]}, "run_times": ["r²SCAN+rVV10 relaxation, perturbation theory and Allen–Feldman sums in our DFT code (96 atoms): 1,139 s on 16 vCPUs (AMD EPYC)."]}